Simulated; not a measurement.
{"formula": "Tl3Mn2CrF9", "space_group": "C2/m", "property": "relaxed structure and formation energy", "method": {"name": "r²SCAN+U (U = 1.7 eV on Mn and 1 eV on Cr)", "program": "our DFT code", "known_error": "On oxides and halides with a U in our tests, it missed measured formation enthalpies by 0.03 eV per atom and volumes by 1% on average. Its competing phases and elements may have used any of our builds. Put on one zero, their energies agreed within 0.13 meV per atom in nine of ten, but about one magnetic run in fifty ended in another state."}, "notes": ["A learned potential took the relaxation's first steps, and DFT finished it. No distortion of lower symmetry was looked for, except any that an order of spins or orbitals brings, so the crystal may be unstable against one.", "The values with spin–orbit coupling rest on a further run, with no atom moved and the spins started along c. All the others leave it out. In our tests on six compounds, our DFT code and VASP differed by 0.01 eV per atom on average in the coupling's effect on the formation energy.", "The hull is built from a list of measured and predicted phases of these elements, in the same method. Most of those were relaxed by a learned potential and then loosely by DFT, which in a few left the potential's cell as it was.", "The energies of the metals with a U, and of O₂, F₂ and Cl₂, each have a shift that is fitted to measured formation enthalpies.", "In our tests on fluorides of Cr and Co, the method favoured the metal's higher valence by about 0.2 eV per metal atom, which bears on the energy above the hull.", "A label such as Tl1 counts that element's sites, in the structure's order.", "The formation energy is relative to hcp Tl, Mn's fitted energy, Cr's fitted energy and F₂'s fitted energy.", "Our list of phases has no other structure of this formula, so none was compared.", "Its gap is called direct or indirect in the zone of the magnetic cell, which is twice as large as the crystal's primitive cell and folds its bands.", "In our tests on five chlorides and bromides, the gap in r²SCAN with a U was up to 1.5 eV too narrow. We have tested no fluoride, whose gap may be several eV too narrow.", "With spin–orbit coupling a gap in r²SCAN+U is usually too narrow, so it needn't be nearer the real one than the gap without.", "r²SCAN+U can choose the wrong magnetic order, or give one to a crystal that really has none.", "With a U, an order of the d orbitals can distort a crystal far more than it really does."], "caution": "Some of these results are doubtful; see the notes after them.", "values": {"formation_energy_eV_per_atom": -2.522, "energy_above_hull_meV_per_atom": 20, "band_gap_eV": 1.27, "gap_is_direct": false, "least_direct_gap_eV": 1.36, "density_g_per_cm3": 6.85, "volume_Å3_per_atom": 15.28, "magnetic_order": "antiferromagnetic", "kind_of_order_is_decided_in_this_method": true, "net_moment_μB_per_formula_unit": 0.0, "formation_energy_with_spin_orbit_eV_per_atom": -2.482, "band_gap_with_spin_orbit_eV": 1.12, "dimensions_of_bonding": 3, "is_polar": false, "nearest_neighbours_Å": {"Cr–F": 2.01, "Mn–F": 2.08, "Tl–F": 2.81}, "neighbours": {"Tl1 and Tl2": "12 F at 2.81 to 3.10 Å [TlF₁₂ cuboctahedron]", "Mn": "6 F (1 at 2.08, 2 at 2.10 and 3 at 2.15 Å) [MnF₆ octahedron]", "Cr": "6 F (4 at 2.01 and 2 at 2.37 Å) [CrF₆ octahedron, uneven bonds]", "F1 and F2": "2 Mn at 2.10 to 2.15 Å (180° apart) and 4 Tl at 2.95 to 3.03 Å", "F3": "1 Mn at 2.08 Å, 1 Cr at 2.37 Å (Mn–F–Cr 175°) and 4 Tl (1 at 2.81, 2 at 2.95 and 1 at 3.06 Å)", "F4": "1 Cr at 2.01 Å, 1 Mn at 2.15 Å (Cr–F–Mn 177°) and 4 Tl at 2.98 to 3.10 Å"}, "shortest_distances_of_other_pairs_Å": {"Tl–Cr": 3.62, "Tl–Mn": 3.65}, "lowest_mixture_of_other_formulas": [{"formula": "TlCrF4", "space_group": "C2/c", "share_of_atoms": 0.4, "formation_energy_eV_per_atom": -2.726, "structure_is_by_analogy": true}, {"formula": "TlMnF3", "space_group": "Pm-3m", "share_of_atoms": 0.333, "formation_energy_eV_per_atom": -2.581, "structure_is_from": "the Materials Project"}, {"formula": "MnF2", "space_group": "P4_2/mnm", "share_of_atoms": 0.2, "formation_energy_eV_per_atom": -2.953, "structure_is_from": "the Materials Project"}, {"formula": "Tl", "share_of_atoms": 0.067}], "energy_above_that_mixture_meV_per_atom": 20}, "structure": {"cell": {"a": 10.587, "b": 5.891, "c": 7.36, "beta": 92.92}, "sites": [["Tl", "2a", 0, 0, 0], ["Tl", "4i", 0.3277, 0, 0.6646], ["Mn", "4i", 0.3386, 0, 0.1656], ["Cr", "2c", 0, 0, 0.5], ["F", "2b", 0, 0.5, 0], ["F", "4e", 0.25, 0.25, 0], ["F", "4i", 0.1856, 0, 0.3321], ["F", "8j", 0.0734, 0.2413, 0.666]], "relaxed_in": "r²SCAN+U (U = 1.7 eV on Mn and 1 eV on Cr)", "before_relaxation": {"source": "a calculated one from the Alexandria database", "space_group": "P-3m1", "cell": {"a": 6.085, "c": 7.443}, "sites": [["Tl", "1a", 0, 0, 0], ["Tl", "2d", "1/3", "2/3", 0.3341], ["Mn", "2d", "1/3", "2/3", 0.8323], ["Cr", "1b", 0, 0, 0.5], ["F", "3e", 0.5, 0, 0], ["F", "6i", 0.1657, 0.8343, 0.6651]]}}, "notes_on_the_results": {"notes": ["The crystal's relaxation began in space group P-3m1 with 15 atoms in the primitive cell, and didn't keep that symmetry.", "Through its 12 F, Tl1 shares faces with 6 Tl, 6 Mn and 2 Cr, and corners with 12 Tl. Through its 12 F, Tl2 shares faces with 6 Tl, 5 Mn and 3 Cr, and corners with 12 Tl. Through its 6 F, Mn shares faces with 8 Tl, and corners with 3 Mn (Mn–F–Mn 180°) and 3 Cr. Through its 6 F, Cr shares faces with 8 Tl, and corners with 6 Mn.", "Occupations of the d shells' natural orbitals, out of 1 for each spin, with U = 1 eV on Cr and 1.7 eV on Mn: Mn, majority 1.00 × 3, 0.99 × 2 and minority 0.07 × 2, 0.02 × 3; Cr, majority 0.99 × 3, 0.95, 0.18 and minority 0.12, 0.07, 0.05, 0.04 × 2.", "The electrons with a U may settle in several states, and this is the lowest that a search found in this cell. The orbitals with a U have less symmetry than the starting structure, and the atoms were free to follow.", "Its band edges weren't searched for again with spin–orbit coupling, so its gap with that may be too wide."]}, "run_times": {"relaxation_and_ground_state": ["The learned potential PET-OMat, first guess at the structure, which DFT may not use (15 atoms): 12 s on 4 vCPUs (AMD EPYC).", "Our DFT code, r²SCAN+U single point (15 atoms, 36 k-points, spin-polarised): 33 s on 4 vCPUs (Intel Xeon).", "Our DFT code, r²SCAN+U search for the lowest filling of the orbitals, 3 runs (spin-polarised, light settings): from 27 s (30 atoms, 8 k-points) to 4.0 min (15 atoms, 18 k-points) on 4 vCPUs (Intel Xeon), summing to 5.5 min.", "Our DFT code, r²SCAN+U single point, 13 runs (15 atoms, spin-polarised): from 17 s (36 k-points, light settings) to 33 s (36 k-points) on 4 vCPUs (Intel Xeon), summing to 4.6 min.", "Our DFT code, r²SCAN+U single point, 12 runs (30 atoms, spin-polarised, light settings): from 6 s (18 k-points) to 37 s (25 k-points) on 16 vCPUs (Intel Xeon), summing to 2.6 min.", "Our DFT code, r²SCAN+U relaxation, 4 runs (spin-polarised): from 8 s (15 atoms, 48 k-points, 7 steps) to 55 s (15 atoms, 100 k-points, 9 steps) on 16 vCPUs, summing to 1.8 min.", "Our DFT code, r²SCAN+U single point with band energies, 4 runs (30 atoms, spin-polarised): from 19 s (90 k-points, bands at 10 k-points) to 1.9 min (90 k-points, bands at 73 k-points) on 16 vCPUs (Intel Xeon), summing to 3.1 min.", "Our DFT code, r²SCAN+U+SOC single point with band energies (30 atoms, 18 k-points, bands at 12 k-points): 2.5 min on 16 vCPUs (Intel Xeon).", "Together these used 3.4 vCPU-hours."]}}